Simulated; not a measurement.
{"material": "amorphous Si₉₄B₆ oxynitride with 82% N", "nominal_atomic_percent": {"B": 2.5, "N": 47.79, "O": 10.49, "Si": 39.21}, "how_its_cells_were_made": "The learned potential PET-MAD-S 1.6 cooled 6 melts of about 100 atoms (starting temperature 4000 to 4400 K) at 110 to 120 K/ps, with its pressure corrected to DFT's, to 45% of their starting temperature, and then to 300 K in a few ps. VASP, in r²SCAN+rVV10 without spin, then relaxed each glass's atoms and volume at 0 K. Springs kept the hot anions from pairing. So fast a quench leaves more disorder than a real glass has, and the composition may really crystallise or unmix.", "cell": "Number 3 of 6. One cell's values scatter about the glass's.", "atoms_in_the_cell": {"B": 3, "N": 47, "O": 10, "Si": 38}, "structure": {"method": "A learned potential's quench, last relaxed in r²SCAN+rVV10 by our DFT code.", "cubic_cell_side_angstrom": 10.319, "positions_angstrom": {"B": [[7.15, 3.77, 1.26], [8.58, 8.35, 9.22], [0.45, 2.45, 3.76]], "N": [[4.89, 3.12, 7.34], [6.98, 3.0, 2.6], [7.13, 2.05, 8.18], [5.85, 3.7, 5.05], [5.21, 0.84, 1.16], [0.77, 8.66, 6.53], [7.38, 0.16, 2.56], [9.54, 8.69, 10.23], [2.94, 7.24, 3.48], [6.95, 5.06, 7.23], [4.32, 6.23, 1.36], [5.77, 3.86, 0.74], [4.11, 5.47, 6.94], [9.14, 4.05, 8.62], [4.43, 2.57, 3.08], [4.75, 6.48, 9.43], [8.32, 6.97, 8.78], [8.45, 4.0, 0.83], [3.45, 4.12, 9.55], [5.42, 10.26, 7.49], [7.87, 9.47, 8.53], [1.21, 10.03, 8.99], [1.97, 0.5, 6.48], [5.93, 7.7, 7.45], [0.49, 2.39, 5.21], [0.1, 5.47, 2.68], [8.32, 1.07, 4.63], [0.17, 6.78, 4.66], [3.69, 9.14, 5.13], [6.51, 8.84, 4.92], [1.65, 2.56, 2.98], [2.99, 9.96, 2.44], [2.18, 2.91, 7.79], [0.52, 3.33, 0.47], [9.56, 0.82, 7.16], [0.83, 7.97, 2.03], [3.23, 2.7, 5.21], [10.16, 5.93, 0.08], [3.56, 9.09, 0.03], [0.52, 0.32, 1.45], [6.11, 8.74, 0.04], [5.37, 8.55, 2.57], [5.74, 6.02, 3.7], [5.59, 0.82, 4.97], [9.2, 1.27, 9.8], [2.53, 1.65, 0.56], [9.75, 2.29, 2.75]], "O": [[4.24, 1.51, 9.11], [8.2, 4.91, 4.13], [0.16, 6.14, 7.48], [8.07, 7.28, 3.22], [3.09, 4.8, 3.36], [3.26, 8.09, 7.86], [1.12, 9.58, 4.1], [8.49, 7.21, 6.21], [8.49, 3.17, 6.18], [1.61, 7.49, 9.72]], "Si": [[6.21, 9.08, 8.55], [10.27, 10.26, 10.24], [0.67, 10.18, 7.38], [5.43, 2.44, 1.79], [9.3, 1.83, 5.79], [0.36, 7.5, 0.45], [10.03, 4.69, 1.23], [1.22, 6.8, 3.25], [4.86, 2.32, 4.75], [3.78, 8.8, 3.39], [5.43, 1.65, 7.99], [8.34, 0.79, 8.37], [9.19, 6.13, 3.72], [2.99, 3.21, 3.59], [8.25, 1.67, 3.0], [1.99, 9.45, 5.49], [10.17, 7.24, 6.27], [5.18, 9.68, 5.84], [7.39, 6.75, 7.36], [5.51, 4.47, 6.52], [7.87, 3.61, 7.59], [6.18, 9.79, 1.49], [1.95, 2.17, 6.2], [9.59, 5.74, 8.81], [6.67, 4.49, 3.83], [6.51, 7.62, 3.65], [9.36, 3.0, 9.98], [2.91, 2.46, 9.44], [3.55, 0.28, 0.93], [4.07, 6.04, 3.02], [7.01, 0.05, 4.31], [3.48, 4.07, 7.82], [1.3, 9.57, 2.48], [4.69, 7.69, 0.39], [1.02, 2.03, 1.51], [4.59, 5.08, 0.09], [4.42, 6.92, 7.84], [2.42, 8.74, 9.15]]}}, "density": {"method": "The volume that VASP's r²SCAN+rVV10 gave after the learned potential's quench.", "known_error": "It was 4% from the measured density (root mean square) in 45 oxide glasses and dense films.", "g_per_cm3": 2.9}, "thermal_conductivity": {"method": "Calculated by the harmonic theory of Allen and Feldman, in r²SCAN+rVV10 without spin, by our plane-wave PAW DFT code. That relaxed the cell's atoms again at its volume, to 0.003 eV/Å, and found its force constants by perturbation theory, at 500 eV and Γ. They were interpolated to 4×4×4 wavevectors, with the long-ranged forces of the Born charges. A mode's diffusivity sums its couplings to the others by the heat flux, and we gave that sum's delta function a Gaussian's standard deviation of 1.9 meV, which is four spacings of the lower half of the modes. The modes have Bose–Einstein statistics, and the structure is frozen at every temperature. Anharmonicity, the long free paths of sound waves, any electrons' heat and a film's interfaces are left out.", "known_error": "It usually reads low, and it failed its check on films. For about 55 bulk oxide glasses at room temperature, it gave a median 0.8 of the measured value, and 0.65 to 1.1 for eight in ten. About a quarter of those were measured as diffusivities, which we multiplied by our own heat capacities. For 19 oxide and nitride films the median was 0.8 too, but that range was 0.5 to 1.6, and it predicted the changes between one laboratory's films no better than assuming none. In–Zn and In–Ga–Zn oxides read 0.45 to 0.75, and no oxide of Hf or Zr could be checked. Other temperatures are nearly unchecked, and the cold values can be much lower still, as Si₃N₄'s was at 100 K.", "cautions": ["Some of these results are doubtful; see the notes after them."], "at_300_k_w_per_m_k": 1.31, "along_x_y_and_z_at_300_k_w_per_m_k": [1.21, 1.5, 1.22], "by_temperature_w_per_m_k": {"100 K": 0.46, "150 K": 0.752, "200 K": 0.987, "250 K": 1.17, "300 K": 1.31, "400 K": 1.5, "500 K": 1.62, "600 K": 1.69}, "notes_on_the_results": {"cautions": ["In this cell, halving or doubling the Gaussian changes the value at 100 K by 16%."]}}, "dielectric_response": {"method": "Perturbation theory in r²SCAN+rVV10 by our DFT code, on a shifted 2×2×2 mesh, with the ions' part from the harmonic modes at Γ. One soft mode can dominate that part in a cell.", "known_error": "These weren't themselves checked against measurements. In 356 oxide cells both constants were a median 2% above those of a method in VASP, whose static constant erred by about 25% against measured oxides. That one was 1.6 to 1.8 times too high for five of nine films with much La or Zr, and only 0.4 to 0.6 of the four highest measured constants, those of Nb₂O₅, SrTa₂O₆, LaLuO₃ and a bismuth borate.", "electronic_dielectric_constant": 3.75, "static_dielectric_constant": 7.39, "mean_born_charges_e": {"B": 2.02, "N": -2.36, "O": -1.97, "Si": 3.28}}, "run_times": ["r²SCAN+rVV10 relaxation, perturbation theory with a field and Allen–Feldman sums in our DFT code (98 atoms): 350 s on 16 vCPUs (AMD EPYC)."]}